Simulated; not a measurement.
{"formula": "LaAs5", "space_group": "P2_1/m", "property": "spin–orbit splittings at the band edges", "method": {"name": "r²SCAN with spin–orbit coupling", "program": "dft", "known_error": "In our tests on 11 semiconductors with no atom heavier than tellurium, r²SCAN's split-off energies were typically 5% under the measured ones (in Carrier and Wei, arXiv:cond-mat/0403409), while its gaps are usually too narrow, and its spin splittings have had only one test against measurement (Sakano et al., arXiv:1205.3005)."}, "notes": ["The bands, and so the gap, were made self-consistent with spin–orbit coupling, with no atom moved.", "The crystal has an inversion, which with time reversal keeps every level twofold, so no band's spins are split."], "caution": "The crystal's structure or ground state is in some doubt; see the notes after the results.", "structure": {"cell": {"a": 5.926, "b": 10.431, "c": 10.048, "beta": 105.26}, "sites": [["La", "2e", 0.0907, 0.25, 0.4465], ["La", "2e", 0.1451, 0.25, 0.988], ["As", "2e", 0.5521, 0.25, 0.3516], ["As", "2e", 0.6012, 0.25, 0.8754], ["As", "4f", 0.0693, 0.536, 0.846], ["As", "4f", 0.1383, 0.5447, 0.3824], ["As", "4f", 0.4563, 0.5824, 0.8201], ["As", "4f", 0.4942, 0.5999, 0.3199]], "relaxed_in": "r²SCAN", "starting_structure": "a guess, made by putting other elements into another crystal's structure, and relaxing or resizing it with learned potentials"}, "values": {"r²SCAN_gap_without_the_coupling_eV": 0.21, "r²SCAN_gap_with_the_coupling_eV": 0.21, "valence_top_at": "Γ", "conduction_bottom_at": "Γ", "valence_spin_splitting_meV": 0, "valence_spin_splitting_coefficient_α_eV_Å": 0, "conduction_spin_splitting_meV": 0, "conduction_spin_splitting_coefficient_α_eV_Å": 0}, "ground_state": {"method": "r²SCAN", "program": "dft", "energy_above_hull_meV_per_atom": 27, "magnetic_order": "none"}, "notes_on_the_results": {"notes": ["Without the coupling, neither edge is a threefold level that lies clear of the other bands, so no split-off energy is given.", "The remaining notes are on the crystal's structure and ground state.", "The crystal's distortion is lost on k-points that miss the zone's boundary, so those of its relaxation were chosen to include that boundary. In our tests on four trihalides with paired chains, that left the semilocal gap about 0.1 eV too wide.", "In r²SCAN, a gap as narrow as this crystal's is often half the real one, or less."]}, "run_times": {"this_property": ["r²SCAN+SOC single point with band energies (24 atoms, 36 k-points, with a search for the band edges over many further k-points): 76 s on 16 vCPUs (Intel Xeon)."]}}